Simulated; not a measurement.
{"formula": "BaV2F7", "space_group": "P2_1/c", "property": "effective masses", "method": {"name": "r²SCAN+U without spin–orbit coupling or phonons, as the bare bands' conductivity masses, averaged over each edge's carriers at 300 K", "program": "The DFT code and BoltzTraP2 26.3.1"}, "notes": ["A carrier's mass is the harmonic mean over directions.", "The distance to the next band is the least at one k-point, among the states within 0.1 eV of the edge.", "A density-of-states mass is that of one band with both spins which would hold as many carriers.", "The moments are held in their order, which a real crystal may have lost at 300 K. Another order, even of nearly the same energy, can halve or double a heavy mass.", "Values are capped at 50 mₑ. A heavier mass is only rough, and the interpolation's noise can make it far too light.", "These masses can depend strongly on the U, and with the same U two codes differed by a quarter in one of our tests. Real carriers in such a crystal may hop as small polarons, which are left out.", "Coordinates of k are in the reciprocal axes of the conventional cell.", "The remaining notes are on the crystal's structure and ground state.", "In our tests on five chlorides and bromides, the gap in r²SCAN with a U was up to 1.5 eV too narrow. We have tested no fluoride, whose gap may be several eV too narrow.", "r²SCAN+U can choose the wrong magnetic order, or give one to a crystal that really has none."], "caution": "Some of these results are doubtful; see the notes after them.", "values": {"electron_mass_mₑ": "over 50", "electron_masses_by_direction_mₑ": {"along b": 33, "along c": "over 50", "normal to the bc plane": "over 50"}, "electron_density_of_states_mass_mₑ": 17, "effective_density_of_conduction_states_at_300_K_per_cm3": 1.8e+21, "conduction_bottom_at": "near k = (0.31, 0, 0.25)", "distance_to_the_next_conduction_band_of_its_spin_eV": 0.0, "distance_to_the_conduction_bottom_of_the_other_spin_eV": 2.07, "hole_mass_mₑ": 17, "hole_masses_by_direction_mₑ": {"at 5° from a": 9.0, "along b": 27, "at 5° from the normal to the ab plane": 31}, "hole_density_of_states_mass_mₑ": 8.2, "effective_density_of_valence_states_at_300_K_per_cm3": 5.9e+20, "valence_top_at": "zone-boundary point k = (0.5, 0, 0)", "distance_to_the_next_valence_band_of_its_spin_eV": 0.0, "distance_to_the_valence_top_of_the_other_spin_eV": "over 3"}, "structure": {"cell": {"a": 5.52, "b": 10.979, "c": 9.029, "beta": 94.79}, "sites": [["Ba", "4e", 0.2279, 0.1657, 0.0355], ["V", "4e", 0.1747, 0.5652, 0.1202], ["V", "4e", 0.3143, 0.619, 0.7396], ["F", "4e", 0.0098, 0.5138, 0.7176], ["F", "4e", 0.1153, 0.7342, 0.211], ["F", "4e", 0.1443, 0.0958, 0.5057], ["F", "4e", 0.296, 0.5944, 0.526], ["F", "4e", 0.3409, 0.6447, 0.9525], ["F", "4e", 0.3866, 0.2137, 0.7738], ["F", "4e", 0.4988, 0.5313, 0.2409]], "relaxed_in": "r²SCAN+U (U = 1 eV on V)", "starting_structure": "a guess, made by putting other elements into another crystal's structure, and relaxing or resizing it with learned potentials"}, "ground_state": {"method": "r²SCAN+U", "program": "dft", "energy_above_hull_meV_per_atom": 0, "magnetic_order": "ferromagnetic", "kind_of_order_is_decided_in_this_method": false}, "notes_on_the_results": {"notes": ["The conduction band comes within 0.02 eV of its bottom at a point near k = (0.42, 0, −0.17) too.", "Electrons, whose edge lies at a point near k = (0.31, 0, 0.25): 32.6 mₑ along b, 51 along c and 450 normal to the bc plane, with a harmonic mean of 57. Their band comes within 0.02 eV of that edge at a point near k = (0.42, 0, −0.17), where the gap counts as direct. Their density-of-states mass, that of one band with both spins which would hold as many carriers as all their valleys do, is 17.0 mₑ. At the edge's own wavevector, the next band of its spin lies 0.06 eV higher. Among the states within 0.1 eV of the edge, that vertical distance falls to zero. The other spin's edge lies about 2.07 eV higher.", "The valence band comes within 0.02 eV of its top at a point near k = (0.42, 0, −0.17) too.", "Holes, whose edge lies at the zone-boundary point k = (0.5, 0, 0): 9.04 mₑ at 5° from a, 26.7 along b and 30.7 at 5° from the normal to the ab plane, with a harmonic mean of 16.6. Their band comes within 0.02 eV of that edge at a point near k = (0.42, 0, −0.17), where the gap counts as direct. Their density-of-states mass, that of one band with both spins which would hold as many carriers as all their valleys do, is 8.22 mₑ. At the edge's own wavevector, the next band of its spin lies 0.05 eV lower. Among the states within 0.1 eV of the edge, that vertical distance falls to zero. The other spin's edge lies about 4.91 eV lower.", "HSE06 puts the conduction bottom at zone-boundary point k = (0.5, 0, 0), so the electrons' masses may differ from these.", "The gap of these bands, 0.19 eV, is well under HSE06's, 1.00, but HSE06 can overstate the gaps of such compounds, so either may be the nearer.", "The real crystal may be a metal, without these band edges.", "The remaining notes are on the crystal's structure and ground state.", "The magnetic order is undecided, since the lowest states are too close to rank with confidence.", "The gap depends on the order: in r²SCAN+U and on the same k-points, another state, with opposed spins and no net moment, has a gap that is 0.09 eV wider."], "on_the_method": {"known_error": "We have no test on magnets or on bands as narrow as its electrons' and holes', whose masses depend strongly on the functional and the U, and whose real carriers often hop as small polarons."}}, "run_times": {"this_property": ["r²SCAN+U single point with band energies, 5 runs (40 atoms, 72 k-points, spin-polarised): from 53 s (bands at 38 k-points) to 6.5 min (bands at 138 k-points) on 16 vCPUs, summing to 14 min.", "BoltzTraP2, band interpolation and Boltzmann transport (40 atoms, 16 bands, 136 irreducible k-points): 4 s on 4 vCPUs (AMD EPYC).", "Together these used 3.8 vCPU-hours."]}}